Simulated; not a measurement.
{"formula": "Ti3Pd2Zn", "space_group": "P4mm", "property": "relaxed structure and formation energy", "method": {"name": "r²SCAN", "program": "dft", "known_error": "On alloys and other crystals with few anions or none in our tests, it missed measured formation enthalpies by 0.05 eV per atom and volumes by 1.5% on average. Its competing phases and elements may have used any of our builds. Put on one zero, their energies agreed within 0.13 meV per atom in nine of ten, but about one magnetic run in fifty ended in another state."}, "notes": ["A learned potential took the relaxation's first steps, and DFT finished it. No distortion of lower symmetry was looked for, except any that an order of spins or orbitals brings, so the crystal may be unstable against one.", "The hull is built from a list of measured and predicted phases of these elements, in the same method. Most of those were relaxed by a learned potential and then loosely by DFT, which in a few left the potential's cell as it was.", "In our tests the cohesive energies of 22 transition metals missed by 0.4 eV per atom on average, and a compound carries its elements' errors in proportion.", "The states at the Fermi level are averaged over about 0.1 eV.", "A label such as Ti1 counts that element's sites, in the structure's order.", "The formation energy is relative to ω-Ti (lower in r²SCAN than its usual form), fcc Pd (ferromagnetic in r²SCAN, unlike the real metal; the moments lower that metal by about 10 meV per Pd atom) and hcp Zn.", "Our list of phases has no other structure of this formula, so none was compared.", "r²SCAN can give a metal moments that are too large, or that the real one lacks, and can choose the wrong order."], "caution": "Some of these results are doubtful; see the notes after them.", "values": {"formation_energy_eV_per_atom": -0.459, "energy_above_hull_meV_per_atom": 30, "cohesive_energy_eV_per_atom": 4.41, "band_gap_eV": 0.0, "states_at_fermi_level_per_eV_per_atom": 0.66, "unenhanced_sommerfeld_coefficient_mJ_per_K2_per_mol_of_atoms": 1.55, "density_g_per_cm3": 7.53, "volume_Å3_per_atom": 15.5, "magnetic_order": "ferromagnetic", "kind_of_order_is_decided_in_this_method": false, "net_moment_μB_per_formula_unit": 1.02, "dimensions_of_bonding": 3, "is_polar": true, "nearest_neighbours_Å": {"Pd–Zn": 2.64, "Ti–Pd": 2.68, "Ti–Zn": 2.73}, "neighbours": {"Ti1": "4 Zn at 2.73 Å, 5 Pd (4 at 2.79 and 1 at 3.10 Å) and 5 Ti (4 at 3.09 and 1 at 3.33 Å)", "Ti2": "4 Pd at 2.71 Å and 9 Ti (4 at 2.80, 4 at 3.09 and 1 at 3.33 Å) [1 more Pd at 3.29 Å]", "Ti3": "4 Pd at 2.68 Å, 8 Ti (4 at 2.80 and 4 at 3.09 Å) and 1 Zn at 3.02 Å", "Pd1": "4 Zn at 2.64 Å, 5 Ti (4 at 2.68 and 1 at 3.10 Å) and 4 Pd at 3.09 Å", "Pd2": "8 Ti (4 at 2.71 and 4 at 2.79 Å) and 4 Pd at 3.09 Å", "Zn": "4 Pd at 2.64 Å, 5 Ti (4 at 2.73 and 1 at 3.02 Å) and 4 Zn at 3.09 Å"}, "lowest_mixture_of_other_formulas": [{"formula": "Ti2Pd", "space_group": "I4/mmm", "share_of_atoms": 0.5, "formation_energy_eV_per_atom": -0.453, "structure_is_from": "the Materials Project"}, {"formula": "TiPdZn", "space_group": "P6_3/mmc", "share_of_atoms": 0.5, "formation_energy_eV_per_atom": -0.524, "structure_is_by_analogy": true}], "energy_above_that_mixture_meV_per_atom": 30}, "structure": {"cell": {"a": 3.093, "c": 9.721}, "sites": [["Ti", "1a", 0, 0, 0], ["Ti", "1a", 0, 0, 0.3423], ["Ti", "1b", 0.5, 0.5, 0.5214], ["Pd", "1a", 0, 0, 0.6809], ["Pd", "1b", 0.5, 0.5, 0.1776], ["Zn", "1b", 0.5, 0.5, 0.8324]], "relaxed_in": "r²SCAN", "before_relaxation": {"source": "a calculated one from the Open Quantum Materials Database", "space_group": "P4mm", "cell": {"a": 3.102, "c": 9.79}, "sites": [["Ti", "1a", 0, 0, 0], ["Ti", "1a", 0, 0, 0.343], ["Ti", "1b", 0.5, 0.5, 0.5174], ["Pd", "1a", 0, 0, 0.6763], ["Pd", "1b", 0.5, 0.5, 0.1769], ["Zn", "1b", 0.5, 0.5, 0.8331]]}}, "notes_on_the_results": {"notes": ["The magnetic order is undecided, since the lowest states are too close to rank with confidence."]}, "run_times": {"relaxation_and_ground_state": ["The learned potential PET-MAD, first guess at the structure, which DFT may not use (6 atoms): 12 s on 4 vCPUs (AMD EPYC).", "r²SCAN single point, 8 runs: from 9 s (6 atoms, 486 k-points, light settings) to 58 s (12 atoms, 243 k-points, spin-polarised, light settings) on 4 vCPUs (AMD EPYC), summing to 3.3 min.", "r²SCAN single point, 5 runs (spin-polarised): from 15 s (12 atoms, 256 k-points, light settings) to 39 s (24 atoms, 128 k-points, light settings) on 16 vCPUs (AMD EPYC), summing to 2.1 min.", "r²SCAN relaxation, 2 runs (spin-polarised): 16 s (6 atoms, 392 k-points, 6 steps) and 29 s (12 atoms, 484 k-points, 5 steps) on 16 vCPUs (AMD EPYC).", "r²SCAN single point (12 atoms, 256 k-points, spin-polarised, light settings): 2.2 min on 4 vCPUs (AMD EPYC).", "r²SCAN single point with band energies (6 atoms, 968 k-points, bands at 234 k-points, spin-polarised): 17 s on 16 vCPUs (AMD EPYC).", "Together these used 73 vCPU-minutes."]}}